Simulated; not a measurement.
{"formula": "MnAl10", "space_group": "Fd-3m", "property": "magnetic moments under pressure", "method": {"name": "r²SCAN, from cells of slightly less and more volume with the shape and atoms relaxed, at 0 K", "program": "dft", "known_error": "In our tests of r²SCAN on three strongly magnetic metals, the net moment's fall with pressure was within 12% of the measured one in two of them, but three times too small in YFe₂, and in 29 crystals whose d ln m/d ln V was 1 or more, another meta-GGA found no magnetic order in half, and typically differed by a factor of two in the rest."}, "notes": ["The remaining notes are on the crystal's structure and ground state.", "r²SCAN can give a metal moments that are too large, or that the real one lacks, and can choose the wrong order."], "structure": {"origin_choice": 2, "cell": {"a": 14.267}, "sites": [["Mn", "16c", 0, 0, 0], ["Al", "16d", 0.5, 0.5, 0.5], ["Al", "48f", 0.2628, 0.125, 0.125], ["Al", "96g", 0.0594, 0.0594, 0.8237]], "relaxed_in": "r²SCAN", "starting_structure": "a guess, made by putting other elements into another crystal's structure, and relaxing or resizing it with learned potentials"}, "values": {"log_moment_slope_with_log_volume": 2.61, "hydrostatic_bulk_modulus_GPa": 81.8}, "ground_state": {"method": "r²SCAN", "program": "dft", "energy_above_hull_meV_per_atom": 59, "magnetic_order": "ferromagnetic"}, "notes_on_the_results": {"notes": ["With 2% less and more volume (steps of 0.02 in ln V), and the shape and atoms relaxed, in the same magnetic order, the pressure changes by +1.71 and −1.56 GPa, which is a bulk modulus of 81.8 GPa.", "The integral of the spin density's size, which is 0.29 μB per atom, changes by −5.32% when squeezed and by +5.13% when stretched, so d ln m/d ln V is 2.61. The net moment changes by −0.105 and +0.110 μB per formula unit."]}, "run_times": {"this_property": ["r²SCAN relaxation in a fixed cell, 3 runs (44 atoms, 5×5×5 k-mesh, spin-polarised): from 26 s (1 step) to 40 s (3 steps) on 16 vCPUs (AMD EPYC), summing to 1.8 min."]}}